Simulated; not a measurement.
{"formula": "YMn2AlO2(BO3)2", "space_group": "Pc", "property": "effective masses", "method": {"name": "r²SCAN+U without spin–orbit coupling or phonons, as the bare bands' conductivity masses, averaged over each edge's carriers at 300 K", "program": "The DFT code and BoltzTraP2 26.3.1"}, "notes": ["A carrier's mass is the harmonic mean over directions.", "The distance to the next band is the least at one k-point, among the states within 0.1 eV of the edge.", "The moments are held in their order, which a real crystal may have lost at 300 K. Another order, even of nearly the same energy, can halve or double a heavy mass.", "Values are capped at 50 mₑ. A heavier mass is only rough, and the interpolation's noise can make it far too light.", "These masses can depend strongly on the U, and with the same U two codes differed by a quarter in one of our tests. Real carriers in such a crystal may hop as small polarons, which are left out.", "The remaining notes are on the crystal's structure and ground state.", "In our tests on oxides of divalent Mn or Ni, the gap in r²SCAN with a U was mostly too narrow, by up to 1.8 eV.", "r²SCAN+U can choose the wrong magnetic order, or give one to a crystal that really has none."], "caution": "Some of these results are doubtful; see the notes after them.", "structure": {"cell": {"a": 3.327, "b": 9.801, "c": 9.854, "beta": 109.53}, "sites": [["Y", "2a", 0, 0.1423, 0], ["Mn", "2a", 0.2496, 0.351, 0.7603], ["Mn", "2a", 0.4121, 0.1703, 0.4029], ["Al", "2a", 0.696, 0.3692, 0.1635], ["B", "2a", 0.7157, 0.0631, 0.715], ["B", "2a", 0.8731, 0.4184, 0.4607], ["O", "2a", 0.2206, 0.2799, 0.2042], ["O", "2a", 0.4816, 0.2845, 0.9839], ["O", "2a", 0.5765, 0.0143, 0.5765], ["O", "2a", 0.7416, 0.1998, 0.7512], ["O", "2a", 0.7665, 0.4829, 0.3273], ["O", "2a", 0.84, 0.0278, 0.3278], ["O", "2a", 0.8663, 0.4806, 0.5855], ["O", "2a", 0.9913, 0.2844, 0.4755]], "relaxed_in": "r²SCAN+U (U = 1.7 eV on Mn)", "starting_structure": "a calculated one from the Materials Project"}, "values": {"electron_mass_mₑ": 0.52, "electron_masses_by_direction_mₑ": {"at 2° from a": 0.42, "at 2° from the normal to the ab plane": 0.6, "along b": 0.61}, "electron_density_of_states_mass_mₑ": 0.52, "effective_density_of_conduction_states_at_300_K_per_cm3": 9.4e+18, "distance_to_the_next_conduction_band_of_its_spin_eV": 0.46, "hole_mass_mₑ": 15, "hole_masses_by_direction_mₑ": {"at 3° from the normal to the bc plane": 7.3, "at 3° from c": 17, "along b": "over 50"}, "hole_density_of_states_mass_mₑ": 9.2, "effective_density_of_valence_states_at_300_K_per_cm3": 7e+20, "distance_to_the_next_valence_band_of_its_spin_eV": 0.0}, "ground_state": {"method": "r²SCAN+U", "program": "dft", "energy_above_hull_meV_per_atom": 67, "magnetic_order": "antiferromagnetic"}, "notes_on_the_results": {"notes": ["Holes: 7.26 mₑ at 3° from the normal to the bc plane, 17.2 at 3° from c and 120 along b, with a harmonic mean of 14.7. Their density-of-states mass, with all bands and valleys, is 9.17 mₑ. At the edge's own wavevector, the next band of its spin lies 0.11 eV lower. Among the states within 0.1 eV of the edge, that vertical distance falls to zero.", "The magnetic cell is twice as large as the crystal's primitive cell. That folds the bands, so the next band can be the same one, brought from another wavevector."], "on_the_method": {"known_error": "We have no test on magnets or on bands as narrow as its holes', whose masses depend strongly on the functional and the U, and whose real carriers often hop as small polarons."}}, "run_times": {"this_property": ["r²SCAN+U single point with band energies, 8 runs (56 atoms, 72 k-points, spin-polarised): from 1.7 min (bands at 32 k-points) to 6.3 min (bands at 160 k-points) on 16 vCPUs (AMD EPYC), summing to 36 min.", "BoltzTraP2, band interpolation and Boltzmann transport (56 atoms, 12 bands, 361 irreducible k-points): 11 s on 4 vCPUs (Intel Xeon).", "Together these used 9.7 vCPU-hours."]}}